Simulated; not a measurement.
{"formula": "InAs", "space_group": "F-43m", "property": "sound speeds, the Debye temperature, and rough estimates of the thermal conductivity", "method": {"name": "Christoffel's equation for sound, starting from the crystal as relaxed in revTPSS", "program": "VASP 6.6.1", "run_in": "revTPSS", "by_quantity": ["Debye temperature, longitudinal speed of sound, transverse speed of sound: revTPSS, from the elastic constants"], "in_general": "The elastic constants, from strained cells in the ground state's own method, give the speeds and the Debye temperature. Cahill's model gives the conductivity of a glass, and Slack's formula a rough one for the crystal, with no scattering calculated and the anharmonicity guessed from Poisson's ratio. In our test on 51 measured crystals, with r²SCAN's elastic constants, Slack's was typically off by a factor of 2.6, either way. The ground state's own program gives the stresses. Our own scripts fit the elastic constants to them, and apply the published formulas."}, "values": {"longitudinal_sound_speed_of_a_polycrystal_in_km/s": 3.95, "shear_sound_speed_of_a_polycrystal_in_km/s": 2.14, "Debye_mean_of_the_sound_speeds_in_km/s": 2.37, "highest_sound_speed_in_any_direction_in_km/s": 4.2, "lowest_sound_speed_in_any_direction_in_km/s": 1.72, "acoustic_impedance_of_a_polycrystal_in_MRayl": 21.9, "Debye_temperature_from_the_elastic_constants_in_K": 231, "least_lattice_thermal_conductivity_at_300_K_by_Cahill's_model_in_W/(m_K)": 0.47, "lattice_thermal_conductivity_at_300_K_by_Slack's_formula_in_W/(m_K)": null}, "structure": {"cell": {"a": 6.107}, "sites": [["In", "4a", 0, 0, 0], ["As", "4c", 0.25, 0.25, 0.25]], "relaxed_in": "revTPSS", "starting_structure": "a measured one from the Crystallography Open Database"}, "notes_on_the_results": {"notes": ["Sound, from the elastic constants by VASP's revTPSS: in a polycrystal 3.95 km/s lengthwise and 2.14 in shear, from a bulk modulus of 52.7 GPa, a shear modulus of 25.3 GPa and a density of 5.53 g/cm³. Its acoustic impedance is 21.9 MRayl.", "The three waves' speeds in km/s are 3.67, 2.47 and 2.47 along a. Over all directions they range from 1.72 to 4.20.", "Debye temperature: 231 K, from a mean speed of 2.37 km/s, which is over the single crystal's directions and weights the slowest waves most.", "Cahill's model gives 0.47 W/(m K) at 300 K for the conductivity that its lattice would have as a glass, which is roughly the least that it could have.", "In revTPSS it is a metal, whose electrons carry and scatter heat, so Slack's estimate is left out."]}, "run_times": {"this_calculation": ["The learned potential PET-OMat, finite-difference Hessian to precondition DFT's relaxation, 2 runs (2 atoms): 13 to 14 s each on 4 vCPUs (AMD EPYC).", "VASP, revTPSS relaxation in a fixed cell for the elastic constants, 2 runs (2 atoms, 19×19×19 k-mesh, 3 steps): 11 to 12 min each on 16 vCPUs.", "Together these used 5.9 vCPU-hours."]}}